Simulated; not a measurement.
{"material": "Ti(0001) on RuSi(110) (caesium chloride structure)", "family": "metal films on ceramics with which they would react", "design": {"metal": "Ti(0001)", "substrate": "RuSi(110)"}, "interface": "Ti(0001) on RuSi(110) (caesium chloride structure)", "metal_structure": "hcp", "model": "A clean film on a clean face, at 0 K. It is strained to a common cell with at least six of its atoms to a layer, and never to a smaller one or a multiple of that, even where the two lattices match, so it usually meets the face at many different sites. The work of adhesion is the work to part them, or twice the metal's surface energy if that is less. The contact angle follows from it by the Young–Dupré equation.", "method": "r²SCAN+rVV10 with PAW at 450 eV, in the DFT code. The learned potential PET-MAD searched for the face's reconstruction and the film's placing, and DFT relaxed the lowest that it found, with the ceramic's lower half held and the film's outer layers rigid. There is no dipole correction. Each material's crystal and surface energy, and an insulator's band edges, were calculated once beforehand, and aren't among this design's timed runs.", "check_against_measurements": {"summary": "This method failed its check. On 45 pairs that would react, changes in the work of adhesion were 1.3 J/m² from those of liquid drops, mostly read at second hand, where 0.45 was allowed and predicting none gives 0.94. Under half of the large changes had the right sign. The drops' works were divided by 0.78, for temperature. A real drop lies on the products of its reaction, while this film lies on the unreacted crystal. The angle was not scored, and the height and any barrier are unchecked.", "properties": {}}, "work_of_adhesion_J_per_m2": 4.56, "work_to_part_J_per_m2": 4.56, "work_to_part_before_sides_relax_J_per_m2": 4.9, "work_to_part_by_PET_MAD_J_per_m2": 4.12, "given_back_as_sides_relax_J_per_m2": {"film": 0.11, "ceramic": 0.23}, "contact_angle_degrees": 26, "metal_surface_energy_J_per_m2": 2.4, "ceramic_surface_energy_mean_of_both_faces_J_per_m2": 2.08, "first_layer_above_highest_ceramic_atom_angstrom": 2.14, "first_layer_to_nearest_ceramic_atom": {"Ti–Si": {"least_angstrom": 2.46, "mean_angstrom": 2.65, "film_atoms": 10, "film_atoms_near_the_least": 8, "near_means_within_angstrom": 0.35}, "Ti–Ru": {"least_angstrom": 2.43, "mean_angstrom": 2.74, "film_atoms": 10, "film_atoms_near_the_least": 7, "near_means_within_angstrom": 0.35}}, "in_the_top_angstrom_of_a_cell_of_the_bare_face": "1 Si and 1 Ru", "area_angstrom2": 71.8, "film_principal_strains": [-0.0068, -0.0269], "angle_as_laid_between_film_shortest_in_plane_bond_and_face_shortest_repeat_degrees": 25.2, "k_mesh": [5, 2, 1], "crystals": ["RuSi is indexed in Pm-3m, with a = 2.908 Å, as DFT relaxed it. It started from the Materials Project's entry mp-381, which PET-MAD relaxed first."], "structure_relaxed_by_PET_MAD": {"cell_angstrom": [[-4.113, 2.908, 0.0], [-8.225, -11.632, 0.0], [0.0, 0.0, 26.586]], "elements": ["Si", "Si", "Si", "Si", "Si", "Si", "Ru", "Ru", "Ru", "Ru", "Ru", "Ru", "Si", "Si", "Si", "Si", "Si", "Si", "Ru", "Ru", "Ru", "Ru", "Ru", "Ru", "Si", "Si", "Si", "Si", "Si", "Si", "Ru", "Ru", "Ru", "Ru", "Ru", "Ru", "Si", "Si", "Si", "Si", "Si", "Si", "Ru", "Ru", "Ru", "Ru", "Ru", "Ru", "Ti", "Ti", "Ti", "Ti", "Ti", "Ti", "Ti", "Ti", "Ti", "Ti", "Ti", "Ti", "Ti", "Ti", "Ti", "Ti", "Ti", "Ti", "Ti", "Ti", "Ti", "Ti", "Ti", "Ti", "Ti", "Ti", "Ti", "Ti", "Ti", "Ti", "Ti", "Ti", "Ti", "Ti", "Ti", "Ti", "Ti", "Ti", "Ti", "Ti"], "positions_angstrom": [[-10.279, -7.267, 5.5], [-6.166, -4.359, 5.5], [-6.166, -7.267, 5.5], [-6.166, -1.45, 5.5], [-10.279, -10.175, 5.5], [-2.054, -1.45, 5.5], [-8.225, -8.726, 5.63], [-8.225, -2.909, 5.63], [-8.225, -5.818, 5.63], [-4.112, -2.909, 5.63], [-4.112, 2.907, 5.63], [-4.112, -0.001, 5.63], [-8.225, -7.27, 7.602], [-4.113, -4.362, 7.602], [-8.225, -4.362, 7.602], [-4.113, -1.454, 7.602], [-8.225, -10.178, 7.602], [-4.113, 1.454, 7.602], [-10.282, -8.724, 7.602], [-6.169, -5.816, 7.602], [-6.169, -8.724, 7.602], [-6.169, -2.908, 7.602], [-2.056, -0.0, 7.602], [-2.056, -2.908, 7.602], [-10.294, -7.249, 9.671], [-6.153, -4.401, 9.636], [-6.158, -7.286, 9.668], [-6.152, -1.45, 9.704], [-2.071, 1.498, 9.65], [-2.081, -1.438, 9.705], [-8.227, -8.702, 9.633], [-4.087, -5.804, 9.64], [-8.222, -5.84, 9.632], [-4.109, -2.912, 9.672], [-0.025, -0.004, 9.652], [-4.125, 0.016, 9.663], [-8.221, -7.254, 11.873], [-4.038, -4.414, 11.83], [-8.218, -4.382, 11.495], [-4.135, -1.438, 11.698], [-8.238, -10.171, 11.519], [-4.191, 1.528, 11.835], [-10.292, -8.646, 11.721], [-6.127, -5.874, 11.715], [-10.29, -5.806, 11.733], [-6.148, -3.037, 11.71], [-2.109, 0.138, 11.719], [-6.174, 0.024, 11.738], [-6.503, -2.169, 13.986], [-7.762, 0.204, 13.989], [-8.092, -4.691, 13.926], [-9.442, -1.952, 14.071], [-9.629, -7.103, 14.076], [-10.896, -4.396, 14.075], [-11.14, -9.549, 14.065], [-12.444, -6.801, 13.944], [-12.732, -11.777, 14.011], [-13.995, -9.39, 14.029], [-7.948, -3.043, 16.307], [-9.172, -0.4, 16.363], [-9.528, -5.412, 16.359], [-10.84, -2.767, 16.373], [-11.169, -7.768, 16.357], [-12.416, -5.188, 16.348], [-12.756, -10.106, 16.426], [-13.985, -7.514, 16.338], [-6.243, -0.684, 16.344], [-15.674, -9.768, 16.388], [-6.338, -2.43, 18.773], [-7.571, 0.188, 18.773], [-7.983, -4.756, 18.773], [-9.216, -2.139, 18.773], [-9.628, -7.083, 18.773], [-10.862, -4.466, 18.773], [-11.273, -9.409, 18.773], [-12.506, -6.792, 18.773], [-12.918, -11.736, 18.773], [-14.152, -9.118, 18.773], [-7.846, -3.108, 21.086], [-9.079, -0.491, 21.086], [-9.491, -5.435, 21.086], [-10.724, -2.818, 21.086], [-11.136, -7.761, 21.086], [-12.37, -5.144, 21.086], [-12.781, -10.088, 21.086], [-14.015, -7.471, 21.086], [-6.2, -0.782, 21.086], [-15.66, -9.797, 21.086]]}, "structure_relaxed_by_DFT": {"cell_angstrom": [[-4.113, 2.908, 0.0], [-8.225, -11.632, 0.0], [0.0, 0.0, 26.586]], "elements": ["Si", "Si", "Si", "Si", "Si", "Si", "Ru", "Ru", "Ru", "Ru", "Ru", "Ru", "Si", "Si", "Si", "Si", "Si", "Si", "Ru", "Ru", "Ru", "Ru", "Ru", "Ru", "Si", "Si", "Si", "Si", "Si", "Si", "Ru", "Ru", "Ru", "Ru", "Ru", "Ru", "Si", "Si", "Si", "Si", "Si", "Si", "Ru", "Ru", "Ru", "Ru", "Ru", "Ru", "Ti", "Ti", "Ti", "Ti", "Ti", "Ti", "Ti", "Ti", "Ti", "Ti", "Ti", "Ti", "Ti", "Ti", "Ti", "Ti", "Ti", "Ti", "Ti", "Ti", "Ti", "Ti", "Ti", "Ti", "Ti", "Ti", "Ti", "Ti", "Ti", "Ti", "Ti", "Ti", "Ti", "Ti", "Ti", "Ti", "Ti", "Ti", "Ti", "Ti"], "positions_angstrom": [[-10.279, -7.267, 5.5], [-6.166, -4.359, 5.5], [-6.166, -7.267, 5.5], [-6.166, -1.45, 5.5], [-10.279, -10.175, 5.5], [-2.054, -1.45, 5.5], [-8.225, -8.726, 5.63], [-8.225, -2.909, 5.63], [-8.225, -5.818, 5.63], [-4.112, -2.909, 5.63], [-4.112, 2.907, 5.63], [-4.112, -0.001, 5.63], [-8.225, -7.27, 7.602], [-4.113, -4.362, 7.602], [-8.225, -4.362, 7.602], [-4.113, -1.454, 7.602], [-8.225, -10.178, 7.602], [-4.113, 1.454, 7.602], [-10.282, -8.724, 7.602], [-6.169, -5.816, 7.602], [-6.169, -8.724, 7.602], [-6.169, -2.908, 7.602], [-2.056, 0.0, 7.602], [-2.056, -2.908, 7.602], [-10.282, -7.254, 9.646], [-6.156, -4.393, 9.622], [-6.167, -7.281, 9.642], [-6.149, -1.449, 9.664], [-2.066, 1.495, 9.628], [-2.072, -1.443, 9.667], [-8.219, -8.707, 9.633], [-4.092, -5.8, 9.649], [-8.23, -5.834, 9.639], [-4.109, -2.908, 9.651], [-0.018, -0.012, 9.66], [-4.111, 0.007, 9.652], [-8.218, -7.256, 11.841], [-4.027, -4.367, 11.751], [-8.23, -4.349, 11.53], [-4.124, -1.429, 11.72], [-8.211, -10.19, 11.542], [-4.192, 1.476, 11.776], [-10.282, -8.653, 11.704], [-6.144, -5.866, 11.698], [-10.289, -5.803, 11.727], [-6.119, -3.024, 11.68], [-2.102, 0.134, 11.697], [-6.171, 0.023, 11.672], [-6.472, -2.245, 13.959], [-7.754, 0.148, 13.94], [-8.05, -4.835, 13.935], [-9.401, -2.049, 14.0], [-9.655, -7.121, 14.028], [-10.848, -4.457, 14.024], [-11.154, -9.523, 14.01], [-12.481, -6.754, 13.944], [-12.788, -11.748, 13.981], [-14.058, -9.344, 14.0], [-7.942, -3.081, 16.216], [-9.178, -0.425, 16.25], [-9.532, -5.412, 16.298], [-10.858, -2.78, 16.301], [-11.229, -7.735, 16.276], [-12.446, -5.175, 16.289], [-12.805, -10.083, 16.354], [-14.026, -7.488, 16.253], [-6.265, -0.702, 16.212], [-15.7, -9.777, 16.269], [-6.34, -2.436, 18.682], [-7.574, 0.181, 18.682], [-7.985, -4.762, 18.682], [-9.219, -2.145, 18.682], [-9.63, -7.089, 18.682], [-10.864, -4.472, 18.682], [-11.275, -9.415, 18.682], [-12.509, -6.798, 18.682], [-12.92, -11.742, 18.682], [-14.154, -9.125, 18.682], [-7.848, -3.114, 20.996], [-9.082, -0.497, 20.996], [-9.493, -5.441, 20.996], [-10.727, -2.824, 20.996], [-11.138, -7.768, 20.996], [-12.372, -5.15, 20.996], [-12.783, -10.094, 20.996], [-14.017, -7.477, 20.996], [-6.203, -0.788, 20.996], [-15.662, -9.803, 20.996]]}, "notes_on_the_results": {"warnings": ["The ceramic itself would cleave for less than the work of adhesion, at 4.16 J/m².", "By PET-MAD's energies of known phases, these two would react, by 0.53 eV an atom. This is their contact before any new phase has grown."]}, "run_times": ["search of a film's placings with PET-MAD (88 atoms): 46 s on 16 vCPUs (AMD EPYC).", "r²SCAN+rVV10 relaxation of a slab, 5 runs (40 to 88 atoms): 62 to 296 s each on 16 vCPUs (Intel Xeon)."]}